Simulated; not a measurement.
{"formula": "Co5Pt4", "space_group": "I4/mmm", "property": "phonon-limited electrical resistivity", "method": {"name": "Harmonic phonons and their coupling to each spin's electrons by linear response in PBEsol, without spin–orbit coupling, and then the Boltzmann equation with the spins held in the ground state's order, whose result our own script scales to the converged plasma energies", "program": "dft", "known_error": "It leaves out magnons and disorder of the spins, and in our tests it gave 0.24 to 0.79 times the measured resistivities of seven magnets that are ordered at 300 K, and Fe's current a polarisation of 21%, against 77% measured in a film (arXiv:2412.20531)."}, "notes": ["Its metals are perfectly ordered here, and a real alloy of them may not be. The resistivity is the ordered model's. Scattering by disorder is left out, and can far outweigh the phonons', so the disordered alloy's may be many times higher.", "The mesh of phonons stands for a supercell 11 Å wide.", "The resistivity that is given without an axis is the inverse of the conductivity's mean over directions, any mean free path is a mean too, and each plasma energy a root mean square.", "The current is shared between the spins by Ziman's formula, as if only phonons scattered, and no collision flipped a spin.", "Magnons and disorder of the spins are left out. They add to the resistivity and mix the two spins' currents, the more so the nearer the ordering temperature is, which isn't calculated here. Spin–orbit coupling, which mixes the spins, is left out too, and may matter with Pt.", "A magnet's phonons are interpolated plainly, with no correction from the mesh for the Fermi surface, which can put λ a fifth or more off.", "These numbers are for spins that are held in order, which can itself make directions differ. If the real crystal orders only below 300 K, or not at all, then at 300 K its current isn't polarised, and any disordered moments may scatter more than the phonons do.", "It's in PBEsol since we don't run r²SCAN's linear response on magnets.", "The remaining notes are on the crystal's structure and ground state.", "r²SCAN puts the magnetic metals Cr, Fe and Co too low in energy beside many of their compounds, so one that has been made can seem unstable, most of all where that element is among its competing phases.", "r²SCAN can give a metal moments that are too large, or that the real one lacks, and can choose the wrong order."], "caution": "Some of these results are doubtful; see the notes after them.", "values": {"resistivity_300K_microohm_cm": 6.1, "resistivity_by_axis_300K_microohm_cm": {"a": 6.1, "c": 6.0}, "current_weighted_mean_free_path_300K_nm": 28, "currents_spin_polarisation_towards_the_majority_percent": 89, "largest_size_of_that_polarisation_along_any_direction_percent": 91, "carriers_by_spin": {"majority": {"plasma_energy_eV": 4.8, "states_at_fermi_level_per_eV_per_atom": 0.26, "electron_phonon_coupling_lambda": 0.15, "transport_electron_phonon_coupling": 0.14}, "minority": {"plasma_energy_eV": 2.8, "states_at_fermi_level_per_eV_per_atom": 0.97, "electron_phonon_coupling_lambda": 0.83, "transport_electron_phonon_coupling": 0.86}}}, "structure": {"cell": {"a": 7.86, "c": 3.794}, "sites": [["Co", "2a", 0, 0, 0], ["Co", "8h", 0.3431, 0.3431, 0], ["Pt", "8i", 0.3201, 0, 0]], "relaxed_in": "r²SCAN", "starting_structure": "a calculated one from the Alexandria database"}, "ground_state": {"method": "r²SCAN", "program": "dft", "energy_above_hull_meV_per_atom": 22, "magnetic_order": "ferromagnetic"}, "notes_on_the_results": {"notes": ["The values aren't for the structure given, but for the one to which it relaxes again in PBEsol, where its volume is 2.7% smaller. The moments within its atoms' spheres are 14% below the ground state's, and its net moment is 10.23 μB per formula unit, against the ground state's 11.56.", "Any mean free path isn't scaled to the converged plasma energies, and its convergence wasn't checked. With an eighth of the points on the mesh for the Fermi surface, the resistivity differs by up to 2%. For any spin that carries much of the current, the full mesh's density of states is within 3% of the converged one. The phonons' own mesh wasn't refined. The phonons were calculated directly at none of the wavevectors that would double the primitive cell, so an instability there could be missed."]}, "run_times": {"this_property": ["PBEsol single point, 2 runs (9 atoms, spin-polarised): 10 s (81 k-points) and 29 s (1,029 k-points) on 4 vCPUs (AMD EPYC).", "PBEsol relaxation (9 atoms, 320 k-points, spin-polarised, 7 steps): 36 s on 4 vCPUs (AMD EPYC).", "PBEsol DFPT electron–phonon coupling with its ground state and Boltzmann resistivity (9 atoms, 9×9×9 k-mesh, 3×3×3 q-mesh, 22×22×22 fine k- and q-mesh, spin-polarised): 2.3 h on 60 vCPUs (Intel Xeon).", "Together these used 139 vCPU-hours."]}}